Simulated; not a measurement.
{"formula": "RbTlOsCl6", "space_group": "C2", "property": "electric field gradients and quadrupole couplings", "method": {"name": "r²SCAN+rVV10", "program": "dft", "known_error": "In our tests on 74 crystals, none a known magnet or with a U, 83 quadrupole couplings lay typically 10% from the measured ones, but small ones can be far off, and in four salts with nearly degenerate d orbitals Fe's Mössbauer splittings were mostly 1.6 to 3 times too large."}, "notes": ["The gradients are for atoms at rest. Vzz is the tensor's principal value of largest size. A coupling is the size of eQVzz/h, for the isotope's tabulated quadrupole moment Q (Stone, IAEA, INDC(NDS)-0833, 2021). A site's number counts its element's sites in the structure's order. The gradients are calculated with harder PAW data than usual, which can change the gradients at elements other than Os by about a tenth.", "Spin–orbit coupling is left out, which can move the gradients at and beside Tl and Os. In our tests it moved some heavy elements' by next to nothing, and Bi's in Bi₂Se₃ by over half.", "The gradients are those of the magnetic state, whose order, uneven filling of the orbitals or slight distortion can give a site a gradient or an asymmetry that the structure's symmetry forbids. Where it makes a site's atoms differ, the largest is given. An NQR line leaves out the hyperfine field of that order, which would split it.", "The remaining notes are on the crystal's structure and ground state.", "Without a U, the gap in r²SCAN+rVV10 of a compound with moments on an open d shell can be several times too narrow.", "The magnetic orders were compared without spin–orbit coupling, which is strong on Os, and can change which is lowest.", "r²SCAN+rVV10 can choose the wrong magnetic order, or give one to a crystal that really has none."], "caution": "The crystal's structure or ground state is in some doubt; see the notes after the results.", "values": {"sites": {"Rb1": {"Vzz_1e21_V_per_m2": 2.59, "asymmetry": 0.58, "isotope": "87Rb", "quadrupole_coupling_size_MHz": 8.38, "highest_NQR_line_MHz": 4.42}, "Rb2": {"Vzz_1e21_V_per_m2": -4.66, "asymmetry": 0.09, "isotope": "87Rb", "quadrupole_coupling_size_MHz": 15.1, "highest_NQR_line_MHz": 7.54}, "Tl": {"Vzz_1e21_V_per_m2": 6.46, "asymmetry": 0.48}, "Cl1": {"Vzz_1e21_V_per_m2": 16.4, "asymmetry": 0.22, "isotope": "35Cl", "quadrupole_coupling_size_MHz": 32.5, "highest_NQR_line_MHz": 16.4}, "Cl2": {"Vzz_1e21_V_per_m2": 16.2, "asymmetry": 0.29, "isotope": "35Cl", "quadrupole_coupling_size_MHz": 32.0, "highest_NQR_line_MHz": 16.2}, "Cl3": {"Vzz_1e21_V_per_m2": 16.4, "asymmetry": 0.21, "isotope": "35Cl", "quadrupole_coupling_size_MHz": 32.3, "highest_NQR_line_MHz": 16.3}, "Cl4": {"Vzz_1e21_V_per_m2": 16.8, "asymmetry": 0.2, "isotope": "35Cl", "quadrupole_coupling_size_MHz": 33.1, "highest_NQR_line_MHz": 16.7}, "Cl5": {"Vzz_1e21_V_per_m2": 18.0, "asymmetry": 0.31, "isotope": "35Cl", "quadrupole_coupling_size_MHz": 35.6, "highest_NQR_line_MHz": 18.1}, "Cl6": {"Vzz_1e21_V_per_m2": 18.6, "asymmetry": 0.46, "isotope": "35Cl", "quadrupole_coupling_size_MHz": 36.8, "highest_NQR_line_MHz": 19.0}}}, "structure": {"cell": {"a": 14.577, "b": 11.789, "c": 7.179, "beta": 118.46}, "sites": [["Rb", "2a", 0, 0, 0], ["Rb", "2b", 0, 0.3503, 0.5], ["Tl", "4c", 0.1797, 0.6374, 0.1038], ["Os", "4c", 0.2373, 0.2718, 0.3024], ["Cl", "4c", 0.1134, 0.4109, 0.2287], ["Cl", "4c", 0.136, 0.2027, 0.9518], ["Cl", "4c", 0.1427, 0.6286, 0.6224], ["Cl", "4c", 0.1466, 0.1541, 0.4296], ["Cl", "4c", 0.1671, 0.843, 0.3545], ["Cl", "4c", 0.1759, 0.8917, 0.8243]], "relaxed_in": "r²SCAN+rVV10", "starting_structure": "a calculated one from the Alexandria database"}, "ground_state": {"method": "r²SCAN+rVV10", "program": "dft", "energy_above_hull_meV_per_atom": 95, "magnetic_order": "antiferromagnetic"}, "notes_on_the_results": {"notes": ["Among the atoms of Os, Vzz lies along 2 different directions.", "By Löwdin's projections, Os's d orbitals hold 6.36 electrons, and dxy + dx²−y² − (dxz + dyz)/2 − dz² is +0.62, with z along the axis of Vzz. These counts move charge from anions to cations, so they compare only between sites with like neighbours, and to about 0.03 electron. A positive imbalance makes Vzz more positive, but uneven p orbitals, which aren't counted, often outweigh it.", "The remaining notes are on the crystal's structure and ground state.", "The crystal's relaxation began in space group P312 with 9 atoms in the primitive cell, and didn't keep that symmetry.", "The ground state's band edges weren't searched for again with spin–orbit coupling, so its gap with that may be too wide."]}, "run_times": {"this_property": ["r²SCAN+rVV10 single point with electric field gradients (36 atoms, 48 k-points, spin-polarised, 800 eV cutoff): 11 min on 16 vCPUs (Intel Xeon).", "r²SCAN+rVV10 single point (36 atoms, 48 k-points, spin-polarised): 3.4 min on 16 vCPUs (AMD EPYC).", "Together these used 3.7 vCPU-hours."]}}